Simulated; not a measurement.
{"material": "amorphous Mg₀.₅Ta₀.₅O₁.₀₇N₀.₄₆ on GaN", "family": "amorphous insulators on GaN and silicon carbide", "design": {"channel": "GaN", "host": "Ta", "guest": "Mg", "share": 0.5, "nitrogen": 0.3}, "what": "one periodic stack of amorphous Mg₀.₅Ta₀.₅O₁.₀₇N₀.₄₆ and GaN(0001), with two interfaces", "formula": "Ga120Mg24Ta24H18N144O57", "method": "Quenched from the melt with the learned potential PET-MAD, and partly relaxed in r²SCAN with the channel's inner planes held. The barriers use this stack's line-up, HSE06 edges for the channel, and dielectric-dependent PBE0 edges for the vibrating glass. The channel is two mirrored halves, whose backs are capped with hydrogen and face each other across a gap.", "check_against_measurements": {"summary": "Barriers for holes were compared with 18 photoemission values from three groups, mostly of simple oxides on GaN. A change of insulator within one group's values was 0.63 eV off, against 1.03 eV for predicting no change, but among the metal oxides alone it was hardly better than predicting no change. Barriers for electrons failed the same check (1.6 eV off, no better than no change), and oxynitrides, the interface's own dipole and the other properties are unchecked.", "properties": {"barrier for holes": {"bar": "missed, with an error in a change of 0.63 eV, where 0.5 was allowed and predicting no change gives 1.03", "least_change_taken_as_resolved": "0.65 eV"}}, "failed": {"barrier for electrons": "an error in a change of 1.63 eV, against a bar of 0.50 and 1.60 for predicting no change"}}, "known_limit": "Against 12 measured cases on GaN and SiC, ten of this method's conduction edges were within about 0.8 eV, as often high as low. MgO's was about 3 eV too low, and that of an oxide of Al and Ti 1.5 eV too high. So a change in the barrier for electrons between insulators was no better than predicting none.", "caveats": ["By our own rule, a cell is partly crystallised if its cations' strongest Bragg peak is over half a perfect crystal's. Glassy ones have 0.15 to 0.4 of it, and some lie between.", "The hybrid's gaps of these glasses can miss those of real films by about 2 eV either way. Silica's is 9.9 eV against a measured 8.9 (Afanas'ev and Stesmans, 2000), and MgO's barriers on GaN are 2.3 eV for holes and 0.1 for electrons, against a measured 1.2 and 2.8 (Supardan and colleagues, 2019)."], "why_null": "On GaN, this method put the conduction edge about 3 eV too low for MgO, and 1.5 eV too high for an oxide of Al and Ti, so it gives no barrier for electrons for insulators like those.", "against_photoemission": "This very pair wasn't compared. In the check's MgO on GaN, the insulator's conduction edge over the channel's valence edge is 2.91 eV below one group's measured value, and the barrier for holes is 1.12 eV above one group's measured value. In the check's Ta₂O₅ on GaN, the insulator's conduction edge over the channel's valence edge is 0.78 eV above one group's measured value, and the barrier for holes is 0.44 eV above one group's measured value. Nitrogen moves the valence edge, and this design may miss by another amount.", "quench_ps": 13.8, "partly_crystallised": false, "strongest_bragg_peak_of_the_cations": 0.394, "barriers_ev": {"electrons": null, "holes": 0.31}, "r2scan_gap_at_one_k_point_ev": 1.869, "largest_force_left_ev_angstrom": 0.044, "structure_from_learned_potential": {"lattice_angstrom": [[9.567, 5.524, 0.0], [-9.567, 5.524, 0.0], [0.0, 0.0, 46.165]], "sites_fractional": [["Ga", 0.9936, 0.4982, 0.6065], ["Ga", 0.1643, 0.8334, 0.607], ["Ga", 0.9956, 0.996, 0.6076], ["Ga", 0.1635, 0.3308, 0.6058], ["Ga", 0.3327, 0.6681, 0.6073], ["Ga", 0.331, 0.1684, 0.6074], ["Ga", 0.4989, 0.5013, 0.6056], ["Ga", 0.6683, 0.8361, 0.6083], ["Ga", 0.4997, 0.0017, 0.6083], ["Ga", 0.6618, 0.3334, 0.6081], ["Ga", 0.8282, 0.6627, 0.6066], ["Ga", 0.8305, 0.1665, 0.6096], ["N", 0.1642, 0.6662, 0.594], ["N", 0.3327, 0.0, 0.5939], ["N", 0.1621, 0.1631, 0.5939], ["N", 0.3309, 0.4997, 0.5929], ["N", 0.4994, 0.8357, 0.5942], ["N", 0.4977, 0.334, 0.5933], ["N", 0.6656, 0.6687, 0.5931], ["N", 0.8325, 0.0023, 0.5938], ["N", 0.6649, 0.1679, 0.5947], ["N", 0.8279, 0.4962, 0.5928], ["N", 0.997, 0.8308, 0.5936], ["N", 0.9949, 0.3309, 0.5936], ["Ga", 0.1666, 0.6667, 0.5514], ["Ga", 0.3338, 0.0, 0.5516], ["Ga", 0.166, 0.1658, 0.5514], ["Ga", 0.3331, 0.5001, 0.551], ["Ga", 0.5003, 0.834, 0.5518], ["Ga", 0.5001, 0.3333, 0.5512], ["Ga", 0.6669, 0.6675, 0.5511], ["Ga", 0.8332, 0.0005, 0.5518], ["Ga", 0.6668, 0.1669, 0.552], ["Ga", 0.8324, 0.4992, 0.551], ["Ga", 0.9997, 0.8331, 0.5514], ["Ga", 0.9985, 0.3323, 0.5515], ["N", 0.0, 0.5, 0.5376], ["N", 0.1667, 0.8333, 0.5376], ["N", 0.0, 0.0, 0.5376], ["N", 0.1667, 0.3333, 0.5376], ["N", 0.3333, 0.6667, 0.5376], ["N", 0.3333, 0.1667, 0.5376], ["N", 0.5, 0.5, 0.5376], ["N", 0.6667, 0.8333, 0.5376], ["N", 0.5, 0.0, 0.5376], ["N", 0.6667, 0.3333, 0.5376], ["N", 0.8333, 0.6667, 0.5376], ["N", 0.8333, 0.1667, 0.5376], ["Ga", 0.0, 0.5, 0.4952], ["Ga", 0.1667, 0.8333, 0.4952], ["Ga", 0.0, 0.0, 0.4952], ["Ga", 0.1667, 0.3333, 0.4952], ["Ga", 0.3333, 0.6667, 0.4952], ["Ga", 0.3333, 0.1667, 0.4952], ["Ga", 0.5, 0.5, 0.4952], ["Ga", 0.6667, 0.8333, 0.4952], ["Ga", 0.5, 0.0, 0.4952], ["Ga", 0.6667, 0.3333, 0.4952], ["Ga", 0.8333, 0.6667, 0.4952], ["Ga", 0.8333, 0.1667, 0.4952], ["N", 0.1667, 0.6667, 0.4814], ["N", 0.3333, 1.0, 0.4814], ["N", 0.1667, 0.1667, 0.4814], ["N", 0.3333, 0.5, 0.4814], ["N", 0.5, 0.8333, 0.4814], ["N", 0.5, 0.3333, 0.4814], ["N", 0.6667, 0.6667, 0.4814], ["N", 0.8333, 1.0, 0.4814], ["N", 0.6667, 0.1667, 0.4814], ["N", 0.8333, 0.5, 0.4814], ["N", 0.0, 0.8333, 0.4814], ["N", 1.0, 0.3333, 0.4814], ["Ga", 0.1667, 0.6667, 0.439], ["Ga", 0.3333, 1.0, 0.439], ["Ga", 0.1667, 0.1667, 0.439], ["Ga", 0.3333, 0.5, 0.439], ["Ga", 0.5, 0.8333, 0.439], ["Ga", 0.5, 0.3333, 0.439], ["Ga", 0.6667, 0.6667, 0.439], ["Ga", 0.8333, 1.0, 0.439], ["Ga", 0.6667, 0.1667, 0.439], ["Ga", 0.8333, 0.5, 0.439], ["Ga", 0.0, 0.8333, 0.439], ["Ga", 1.0, 0.3333, 0.439], ["N", 0.0, 0.5, 0.4251], ["N", 0.1667, 0.8333, 0.4251], ["N", 0.0, 0.0, 0.4251], ["N", 0.1667, 0.3333, 0.4251], ["N", 0.3333, 0.6667, 0.4251], ["N", 0.3333, 0.1667, 0.4251], ["N", 0.5, 0.5, 0.4251], ["N", 0.6667, 0.8333, 0.4251], ["N", 0.5, 0.0, 0.4251], ["N", 0.6667, 0.3333, 0.4251], ["N", 0.8333, 0.6667, 0.4251], ["N", 0.8333, 0.1667, 0.4251], ["Ga", 0.0, 0.5, 0.3827], ["Ga", 0.1667, 0.8333, 0.3827], ["Ga", 0.0, 0.0, 0.3827], ["Ga", 0.1667, 0.3333, 0.3827], ["Ga", 0.3333, 0.6667, 0.3827], ["Ga", 0.3333, 0.1667, 0.3827], ["Ga", 0.5, 0.5, 0.3827], ["Ga", 0.6667, 0.8333, 0.3827], ["Ga", 0.5, 0.0, 0.3827], ["Ga", 0.6667, 0.3333, 0.3827], ["Ga", 0.8333, 0.6667, 0.3827], ["Ga", 0.8333, 0.1667, 0.3827], ["N", 0.1667, 0.6667, 0.3689], ["N", 0.3333, 1.0, 0.3689], ["N", 0.1667, 0.1667, 0.3689], ["N", 0.3333, 0.5, 0.3689], ["N", 0.5, 0.8333, 0.3689], ["N", 0.5, 0.3333, 0.3689], ["N", 0.6667, 0.6667, 0.3689], ["N", 0.8333, 1.0, 0.3689], ["N", 0.6667, 0.1667, 0.3689], ["N", 0.8333, 0.5, 0.3689], ["N", 0.0, 0.8333, 0.3689], ["N", 1.0, 0.3333, 0.3689], ["H", 0.3333, 1.0, 0.3468], ["H", 0.1667, 0.1667, 0.3468], ["H", 0.3333, 0.5, 0.3468], ["H", 0.5, 0.8333, 0.3468], ["H", 0.6667, 0.6667, 0.3468], ["H", 0.6667, 0.1667, 0.3468], ["H", 0.8333, 0.5, 0.3468], ["H", 0.0, 0.8333, 0.3468], ["H", 1.0, 0.3333, 0.3468], ["Ga", 0.0006, 0.4992, 0.0009], ["Ga", 0.1673, 0.8329, 0.0005], ["Ga", 0.0024, 0.0011, 0.0016], ["Ga", 0.1697, 0.3361, 0.9995], ["Ga", 0.3351, 0.6655, 0.9987], ["Ga", 0.3339, 0.1687, 0.9999], ["Ga", 0.5018, 0.5014, 0.0017], ["Ga", 0.666, 0.8341, 0.0005], ["Ga", 0.4991, 0.9969, 0.9997], ["Ga", 0.6681, 0.3333, 0.0011], ["Ga", 0.8356, 0.6675, 0.0013], ["Ga", 0.8343, 0.1688, 0.9988], ["N", 0.1681, 0.6666, 0.0134], ["N", 0.3339, 0.0, 0.0134], ["N", 0.1681, 0.1686, 0.0143], ["N", 0.3346, 0.502, 0.0149], ["N", 0.4995, 0.8328, 0.014], ["N", 0.5018, 0.3329, 0.0144], ["N", 0.6708, 0.6701, 0.0143], ["N", 0.834, 0.0011, 0.0131], ["N", 0.6645, 0.1646, 0.0135], ["N", 0.8341, 0.5001, 0.0142], ["N", 0.0015, 0.8329, 0.0145], ["N", 0.0011, 0.3338, 0.014], ["Ga", 0.1675, 0.6666, 0.056], ["Ga", 0.3338, 0.0003, 0.056], ["Ga", 0.1674, 0.1677, 0.0563], ["Ga", 0.333, 0.5004, 0.0565], ["Ga", 0.4995, 0.8329, 0.0562], ["Ga", 0.5001, 0.333, 0.0565], ["Ga", 0.6671, 0.6673, 0.0566], ["Ga", 0.8333, 0.0004, 0.056], ["Ga", 0.6664, 0.1661, 0.056], ["Ga", 0.8335, 0.4999, 0.0566], ["Ga", 0.0005, 0.8333, 0.0567], ["Ga", 0.0005, 0.3331, 0.0561], ["N", 0.0, 0.5, 0.0701], ["N", 0.1667, 0.8333, 0.0701], ["N", 0.0, 0.0, 0.0701], ["N", 0.1667, 0.3333, 0.0701], ["N", 0.3333, 0.6667, 0.0701], ["N", 0.3333, 0.1667, 0.0701], ["N", 0.5, 0.5, 0.0701], ["N", 0.6667, 0.8333, 0.0701], ["N", 0.5, 0.0, 0.0701], ["N", 0.6667, 0.3333, 0.0701], ["N", 0.8333, 0.6667, 0.0701], ["N", 0.8333, 0.1667, 0.0701], ["Ga", 0.0, 0.5, 0.1125], ["Ga", 0.1667, 0.8333, 0.1125], ["Ga", 0.0, 0.0, 0.1125], ["Ga", 0.1667, 0.3333, 0.1125], ["Ga", 0.3333, 0.6667, 0.1125], ["Ga", 0.3333, 0.1667, 0.1125], ["Ga", 0.5, 0.5, 0.1125], ["Ga", 0.6667, 0.8333, 0.1125], ["Ga", 0.5, 0.0, 0.1125], ["Ga", 0.6667, 0.3333, 0.1125], ["Ga", 0.8333, 0.6667, 0.1125], ["Ga", 0.8333, 0.1667, 0.1125], ["N", 0.1667, 0.6667, 0.1264], ["N", 0.3333, 1.0, 0.1264], ["N", 0.1667, 0.1667, 0.1264], ["N", 0.3333, 0.5, 0.1264], ["N", 0.5, 0.8333, 0.1264], ["N", 0.5, 0.3333, 0.1264], ["N", 0.6667, 0.6667, 0.1264], ["N", 0.8333, 1.0, 0.1264], ["N", 0.6667, 0.1667, 0.1264], ["N", 0.8333, 0.5, 0.1264], ["N", 0.0, 0.8333, 0.1264], ["N", 1.0, 0.3333, 0.1264], ["Ga", 0.1667, 0.6667, 0.1688], ["Ga", 0.3333, 1.0, 0.1688], ["Ga", 0.1667, 0.1667, 0.1688], ["Ga", 0.3333, 0.5, 0.1688], ["Ga", 0.5, 0.8333, 0.1688], ["Ga", 0.5, 0.3333, 0.1688], ["Ga", 0.6667, 0.6667, 0.1688], ["Ga", 0.8333, 1.0, 0.1688], ["Ga", 0.6667, 0.1667, 0.1688], ["Ga", 0.8333, 0.5, 0.1688], ["Ga", 0.0, 0.8333, 0.1688], ["Ga", 1.0, 0.3333, 0.1688], ["N", 0.0, 0.5, 0.1826], ["N", 0.1667, 0.8333, 0.1826], ["N", 0.0, 0.0, 0.1826], ["N", 0.1667, 0.3333, 0.1826], ["N", 0.3333, 0.6667, 0.1826], ["N", 0.3333, 0.1667, 0.1826], ["N", 0.5, 0.5, 0.1826], ["N", 0.6667, 0.8333, 0.1826], ["N", 0.5, 0.0, 0.1826], ["N", 0.6667, 0.3333, 0.1826], ["N", 0.8333, 0.6667, 0.1826], ["N", 0.8333, 0.1667, 0.1826], ["Ga", 0.0, 0.5, 0.225], ["Ga", 0.1667, 0.8333, 0.225], ["Ga", 0.0, 0.0, 0.225], ["Ga", 0.1667, 0.3333, 0.225], ["Ga", 0.3333, 0.6667, 0.225], ["Ga", 0.3333, 0.1667, 0.225], ["Ga", 0.5, 0.5, 0.225], ["Ga", 0.6667, 0.8333, 0.225], ["Ga", 0.5, 0.0, 0.225], ["Ga", 0.6667, 0.3333, 0.225], ["Ga", 0.8333, 0.6667, 0.225], ["Ga", 0.8333, 0.1667, 0.225], ["N", 0.1667, 0.6667, 0.2389], ["N", 0.3333, 1.0, 0.2389], ["N", 0.1667, 0.1667, 0.2389], ["N", 0.3333, 0.5, 0.2389], ["N", 0.5, 0.8333, 0.2389], ["N", 0.5, 0.3333, 0.2389], ["N", 0.6667, 0.6667, 0.2389], ["N", 0.8333, 1.0, 0.2389], ["N", 0.6667, 0.1667, 0.2389], ["N", 0.8333, 0.5, 0.2389], ["N", 0.0, 0.8333, 0.2389], ["N", 1.0, 0.3333, 0.2389], ["H", 0.3333, 1.0, 0.261], ["H", 0.1667, 0.1667, 0.261], ["H", 0.3333, 0.5, 0.261], ["H", 0.5, 0.8333, 0.261], ["H", 0.6667, 0.6667, 0.261], ["H", 0.6667, 0.1667, 0.261], ["H", 0.8333, 0.5, 0.261], ["H", 0.0, 0.8333, 0.261], ["H", 1.0, 0.3333, 0.261], ["Ta", 0.1788, 0.9889, 0.8279], ["O", 0.836, 0.9693, 0.751], ["O", 0.8272, 0.8432, 0.7014], ["Mg", 0.1659, 0.1701, 0.9388], ["O", 0.9753, 0.7937, 0.7488], ["O", 0.4739, 0.1277, 0.6978], ["N", 0.8032, 0.1382, 0.651], ["O", 0.4955, 0.0199, 0.65], ["O", 0.3135, 0.9983, 0.8577], ["Ta", 0.156, 0.4918, 0.663], ["O", 0.8337, 0.4226, 0.8515], ["O", 0.0149, 0.3215, 0.8606], ["Ta", 0.0347, 0.1759, 0.8362], ["Ta", 0.4677, 0.9274, 0.7807], ["Ta", 0.8522, 0.0105, 0.6732], ["Mg", 0.6543, 0.3214, 0.8858], ["O", 0.1444, 0.6406, 0.861], ["N", 0.3748, 0.0058, 0.7592], ["O", 0.1587, 0.4699, 0.7012], ["Mg", 0.2598, 0.259, 0.7768], ["Mg", 0.1886, 0.6972, 0.82], ["Ta", 0.6809, 0.8459, 0.7284], ["Ta", 0.6611, 0.6639, 0.7911], ["O", 0.1917, 0.1875, 0.8557], ["N", 0.0234, 0.8545, 0.8533], ["O", 0.6796, 0.4987, 0.9141], ["Ta", 0.8369, 0.4894, 0.6701], ["O", 0.3816, 0.5276, 0.8579], ["O", 0.8592, 0.5191, 0.7526], ["O", 0.6825, 0.3469, 0.9594], ["N", 0.8713, 0.0086, 0.8606], ["N", 0.9908, 0.315, 0.7485], ["N", 0.3337, 0.6527, 0.6492], ["Mg", 0.6666, 0.1517, 0.9384], ["N", 0.3709, 0.3673, 0.9098], ["O", 0.6607, 0.3439, 0.6491], ["N", 0.4967, 0.6629, 0.9103], ["Ta", 0.505, 0.8195, 0.9341], ["O", 0.3667, 0.7689, 0.8018], ["Mg", 0.1451, 0.3001, 0.7196], ["O", 0.7074, 0.1941, 0.7595], ["N", 0.6543, 0.9882, 0.9095], ["O", 0.2018, 0.9886, 0.7001], ["O", 0.496, 0.9856, 0.9583], ["O", 0.1414, 0.5068, 0.9083], ["O", 0.9958, 0.1208, 0.6986], ["O", 0.7027, 0.8262, 0.8107], ["Mg", 0.6992, 0.4957, 0.8347], ["N", 0.7887, 0.3207, 0.6975], ["Ta", 0.9968, 0.4587, 0.8783], ["Mg", 0.3586, 0.3571, 0.8317], ["N", 0.6853, 0.998, 0.6998], ["Mg", 0.5022, 0.3292, 0.9397], ["N", 0.7032, 0.6648, 0.863], ["Ta", 0.0248, 0.8597, 0.9348], ["N", 0.8306, 0.6695, 0.8057], ["O", 0.6428, 0.1605, 0.8619], ["O", 0.505, 0.5127, 0.6463], ["Ta", 0.5165, 0.5287, 0.8822], ["N", 0.4647, 0.2973, 0.7495], ["O", 0.9651, 0.9642, 0.6476], ["O", 0.6292, 0.4885, 0.7027], ["Ta", 0.8341, 0.5005, 0.9359], ["Ta", 0.4746, 0.457, 0.7302], ["N", 0.3395, 0.173, 0.648], ["O", 0.0715, 0.5752, 0.7888], ["Mg", 0.3413, 0.0119, 0.94], ["O", 0.3392, 0.1694, 0.9599], ["O", 0.8442, 0.6688, 0.9599], ["Ta", 0.344, 0.1131, 0.7315], ["Mg", 0.9829, 0.8068, 0.6683], ["Ta", 0.9853, 0.6919, 0.7802], ["Mg", 0.1462, 0.4492, 0.7758], ["Ta", 0.3227, 0.0208, 0.6666], ["O", 0.5242, 0.4986, 0.8073], ["N", 0.3429, 0.6708, 0.9571], ["O", 0.6708, 0.3394, 0.8082], ["O", 0.5234, 0.3679, 0.8617], ["O", 0.5169, 0.6844, 0.7048], ["N", 0.1696, 0.9912, 0.9121], ["Ta", 0.6653, 0.1342, 0.6786], ["Mg", 0.3114, 0.6376, 0.8831], ["O", 0.17, 0.8578, 0.6474], ["O", 0.9908, 0.5061, 0.9599], ["N", 0.1449, 0.8438, 0.8015], ["N", 0.1806, 0.3466, 0.9588], ["O", 0.1665, 0.8323, 0.9593], ["Ta", 0.354, 0.4877, 0.9405], ["Mg", 0.3293, 0.1748, 0.8853], ["O", 0.1535, 0.3395, 0.6457], ["O", 0.3263, 0.1784, 0.8078], ["O", 0.5604, 0.8753, 0.7544], ["N", 0.6636, 0.8292, 0.6493], ["Mg", 0.0027, 0.9734, 0.7302], ["N", 0.8496, 0.3747, 0.9089], ["Ta", 0.7339, 0.234, 0.8276], ["O", 0.8477, 0.8453, 0.9172], ["Mg", 0.4917, 0.3551, 0.6703], ["O", 0.307, 0.4336, 0.7531], ["O", 0.8356, 0.6407, 0.6458], ["O", 0.167, 0.3214, 0.808], ["Mg", 0.4879, 0.0103, 0.8839], ["O", 0.8308, 0.1888, 0.9602], ["O", 0.3511, 0.3561, 0.7001], ["Mg", 0.1658, 0.662, 0.939], ["Ta", 0.5093, 0.6715, 0.6644], ["Ta", 0.8339, 0.0018, 0.9017], ["O", 0.3494, 0.8244, 0.9049], ["O", 0.6454, 0.8222, 0.9599], ["Mg", 0.9997, 0.3239, 0.9394], ["O", 0.027, 0.9927, 0.9619], ["N", 0.5072, 0.5033, 0.9614], ["O", 0.9884, 0.1596, 0.9155], ["O", 0.0231, 0.0297, 0.8123], ["Mg", 0.5033, 0.2154, 0.7865], ["Mg", 0.8516, 0.1328, 0.7708], ["Mg", 0.6819, 0.6767, 0.9403], ["O", 0.5731, 0.0706, 0.8077], ["Mg", 0.156, 0.8259, 0.8813], ["O", 0.8715, 0.192, 0.8127], ["Mg", 0.8045, 0.6382, 0.7253], ["Ta", 0.8426, 0.8243, 0.8429], ["N", 0.989, 0.4939, 0.6485], ["Ta", 0.8424, 0.3463, 0.7392], ["O", 0.4993, 0.1669, 0.9109], ["O", 0.9322, 0.6407, 0.6952], ["O", 0.1813, 0.1286, 0.7441], ["O", 0.0032, 0.678, 0.9148], ["N", 0.6425, 0.6586, 0.7491]]}, "structure_after_r2scan": {"lattice_angstrom": [[9.567, 5.524, 0.0], [-9.567, 5.524, 0.0], [0.0, 0.0, 46.165]], "sites_fractional": [["Ga", 0.9946, 0.495, 0.6071], ["Ga", 0.1641, 0.8306, 0.6075], ["Ga", 0.9956, 0.9929, 0.6071], ["Ga", 0.1641, 0.3286, 0.6059], ["Ga", 0.3334, 0.6658, 0.6078], ["Ga", 0.331, 0.1656, 0.608], ["Ga", 0.499, 0.498, 0.6058], ["Ga", 0.6681, 0.8325, 0.6083], ["Ga", 0.4994, 0.9985, 0.6087], ["Ga", 0.6628, 0.3305, 0.6082], ["Ga", 0.8282, 0.6585, 0.607], ["Ga", 0.8306, 0.1629, 0.6097], ["N", 0.1648, 0.6639, 0.5944], ["N", 0.3326, 0.9974, 0.5941], ["N", 0.1628, 0.1609, 0.5939], ["N", 0.3316, 0.4977, 0.593], ["N", 0.4995, 0.8332, 0.5943], ["N", 0.4983, 0.3311, 0.5936], ["N", 0.6661, 0.6651, 0.5931], ["N", 0.8323, 0.9992, 0.5937], ["N", 0.6647, 0.1647, 0.5949], ["N", 0.8292, 0.4931, 0.593], ["N", 0.9968, 0.8272, 0.5937], ["N", 0.9954, 0.3282, 0.5937], ["Ga", 0.1666, 0.6665, 0.5518], ["Ga", 0.3337, 0.9997, 0.5518], ["Ga", 0.1662, 0.1657, 0.5515], ["Ga", 0.3332, 0.5001, 0.5512], ["Ga", 0.5001, 0.8338, 0.5519], ["Ga", 0.5002, 0.333, 0.5514], ["Ga", 0.6671, 0.6671, 0.5513], ["Ga", 0.8331, 0.0003, 0.5517], ["Ga", 0.6667, 0.1665, 0.5522], ["Ga", 0.8327, 0.499, 0.5512], ["Ga", 0.9996, 0.8325, 0.5515], ["Ga", 0.9986, 0.3321, 0.5516], ["N", 0.0, 0.5, 0.5376], ["N", 0.1667, 0.8333, 0.5376], ["N", 0.0, 0.0, 0.5376], ["N", 0.1667, 0.3333, 0.5376], ["N", 0.3333, 0.6667, 0.5376], ["N", 0.3333, 0.1667, 0.5376], ["N", 0.5, 0.5, 0.5376], ["N", 0.6667, 0.8333, 0.5376], ["N", 0.5, 0.0, 0.5376], ["N", 0.6667, 0.3333, 0.5376], ["N", 0.8333, 0.6667, 0.5376], ["N", 0.8333, 0.1667, 0.5376], ["Ga", 0.0, 0.5, 0.4952], ["Ga", 0.1667, 0.8333, 0.4952], ["Ga", 0.0, 0.0, 0.4952], ["Ga", 0.1667, 0.3333, 0.4952], ["Ga", 0.3333, 0.6667, 0.4952], ["Ga", 0.3333, 0.1667, 0.4952], ["Ga", 0.5, 0.5, 0.4952], ["Ga", 0.6667, 0.8333, 0.4952], ["Ga", 0.5, 0.0, 0.4952], ["Ga", 0.6667, 0.3333, 0.4952], ["Ga", 0.8333, 0.6667, 0.4952], ["Ga", 0.8333, 0.1667, 0.4952], ["N", 0.1667, 0.6667, 0.4814], ["N", 0.3333, 1.0, 0.4814], ["N", 0.1667, 0.1667, 0.4814], ["N", 0.3333, 0.5, 0.4814], ["N", 0.5, 0.8333, 0.4814], ["N", 0.5, 0.3333, 0.4814], ["N", 0.6667, 0.6667, 0.4814], ["N", 0.8333, 1.0, 0.4814], ["N", 0.6667, 0.1667, 0.4814], ["N", 0.8333, 0.5, 0.4814], ["N", 0.0, 0.8333, 0.4814], ["N", 1.0, 0.3333, 0.4814], ["Ga", 0.1667, 0.6667, 0.439], ["Ga", 0.3333, 1.0, 0.439], ["Ga", 0.1667, 0.1667, 0.439], ["Ga", 0.3333, 0.5, 0.439], ["Ga", 0.5, 0.8333, 0.439], ["Ga", 0.5, 0.3333, 0.439], ["Ga", 0.6667, 0.6667, 0.439], ["Ga", 0.8333, 1.0, 0.439], ["Ga", 0.6667, 0.1667, 0.439], ["Ga", 0.8333, 0.5, 0.439], ["Ga", 0.0, 0.8333, 0.439], ["Ga", 1.0, 0.3333, 0.439], ["N", 0.0, 0.5, 0.4251], ["N", 0.1667, 0.8333, 0.4251], ["N", 0.0, 0.0, 0.4251], ["N", 0.1667, 0.3333, 0.4251], ["N", 0.3333, 0.6667, 0.4251], ["N", 0.3333, 0.1667, 0.4251], ["N", 0.5, 0.5, 0.4251], ["N", 0.6667, 0.8333, 0.4251], ["N", 0.5, 0.0, 0.4251], ["N", 0.6667, 0.3333, 0.4251], ["N", 0.8333, 0.6667, 0.4251], ["N", 0.8333, 0.1667, 0.4251], ["Ga", 0.0, 0.5, 0.3827], ["Ga", 0.1667, 0.8333, 0.3827], ["Ga", 0.0, 0.0, 0.3827], ["Ga", 0.1667, 0.3333, 0.3827], ["Ga", 0.3333, 0.6667, 0.3827], ["Ga", 0.3333, 0.1667, 0.3827], ["Ga", 0.5, 0.5, 0.3827], ["Ga", 0.6667, 0.8333, 0.3827], ["Ga", 0.5, 0.0, 0.3827], ["Ga", 0.6667, 0.3333, 0.3827], ["Ga", 0.8333, 0.6667, 0.3827], ["Ga", 0.8333, 0.1667, 0.3827], ["N", 0.1667, 0.6667, 0.3689], ["N", 0.3333, 1.0, 0.3689], ["N", 0.1667, 0.1667, 0.3689], ["N", 0.3333, 0.5, 0.3689], ["N", 0.5, 0.8333, 0.3689], ["N", 0.5, 0.3333, 0.3689], ["N", 0.6667, 0.6667, 0.3689], ["N", 0.8333, 1.0, 0.3689], ["N", 0.6667, 0.1667, 0.3689], ["N", 0.8333, 0.5, 0.3689], ["N", 0.0, 0.8333, 0.3689], ["N", 1.0, 0.3333, 0.3689], ["H", 0.3333, 1.0, 0.3468], ["H", 0.1667, 0.1667, 0.3468], ["H", 0.3333, 0.5, 0.3468], ["H", 0.5, 0.8333, 0.3468], ["H", 0.6667, 0.6667, 0.3468], ["H", 0.6667, 0.1667, 0.3468], ["H", 0.8333, 0.5, 0.3468], ["H", 0.0, 0.8333, 0.3468], ["H", 1.0, 0.3333, 0.3468], ["Ga", 0.0018, 0.5026, 0.0008], ["Ga", 0.1686, 0.8361, 0.0003], ["Ga", 0.0039, 0.0039, 0.0016], ["Ga", 0.1707, 0.3392, 0.9994], ["Ga", 0.3368, 0.6691, 0.9985], ["Ga", 0.3354, 0.1718, 0.9998], ["Ga", 0.5028, 0.5044, 0.0015], ["Ga", 0.667, 0.837, 0.0004], ["Ga", 0.5006, 0.0004, 0.9996], ["Ga", 0.6698, 0.3367, 0.0008], ["Ga", 0.8366, 0.6707, 0.0012], ["Ga", 0.8359, 0.1725, 0.9987], ["N", 0.1696, 0.6698, 0.0134], ["N", 0.335, 0.0029, 0.0133], ["N", 0.1696, 0.1715, 0.0143], ["N", 0.3358, 0.505, 0.0149], ["N", 0.501, 0.8361, 0.014], ["N", 0.5036, 0.3361, 0.0143], ["N", 0.6719, 0.6731, 0.0143], ["N", 0.8354, 0.004, 0.013], ["N", 0.6661, 0.168, 0.0135], ["N", 0.8353, 0.5032, 0.0142], ["N", 0.003, 0.8358, 0.0145], ["N", 0.0026, 0.3372, 0.014], ["Ga", 0.1677, 0.667, 0.0559], ["Ga", 0.3339, 0.0006, 0.0559], ["Ga", 0.1676, 0.1682, 0.0562], ["Ga", 0.3331, 0.5007, 0.0563], ["Ga", 0.4995, 0.8333, 0.0561], ["Ga", 0.5003, 0.3334, 0.0563], ["Ga", 0.6673, 0.6677, 0.0564], ["Ga", 0.8334, 0.0008, 0.0558], ["Ga", 0.6665, 0.1665, 0.0559], ["Ga", 0.8336, 0.5003, 0.0565], ["Ga", 0.0006, 0.8336, 0.0566], ["Ga", 0.0006, 0.3336, 0.056], ["N", 0.0, 0.5, 0.0701], ["N", 0.1667, 0.8333, 0.0701], ["N", 0.0, 0.0, 0.0701], ["N", 0.1667, 0.3333, 0.0701], ["N", 0.3333, 0.6667, 0.0701], ["N", 0.3333, 0.1667, 0.0701], ["N", 0.5, 0.5, 0.0701], ["N", 0.6667, 0.8333, 0.0701], ["N", 0.5, 0.0, 0.0701], ["N", 0.6667, 0.3333, 0.0701], ["N", 0.8333, 0.6667, 0.0701], ["N", 0.8333, 0.1667, 0.0701], ["Ga", 0.0, 0.5, 0.1125], ["Ga", 0.1667, 0.8333, 0.1125], ["Ga", 0.0, 0.0, 0.1125], ["Ga", 0.1667, 0.3333, 0.1125], ["Ga", 0.3333, 0.6667, 0.1125], ["Ga", 0.3333, 0.1667, 0.1125], ["Ga", 0.5, 0.5, 0.1125], ["Ga", 0.6667, 0.8333, 0.1125], ["Ga", 0.5, 0.0, 0.1125], ["Ga", 0.6667, 0.3333, 0.1125], ["Ga", 0.8333, 0.6667, 0.1125], ["Ga", 0.8333, 0.1667, 0.1125], ["N", 0.1667, 0.6667, 0.1264], ["N", 0.3333, 1.0, 0.1264], ["N", 0.1667, 0.1667, 0.1264], ["N", 0.3333, 0.5, 0.1264], ["N", 0.5, 0.8333, 0.1264], ["N", 0.5, 0.3333, 0.1264], ["N", 0.6667, 0.6667, 0.1264], ["N", 0.8333, 1.0, 0.1264], ["N", 0.6667, 0.1667, 0.1264], ["N", 0.8333, 0.5, 0.1264], ["N", 0.0, 0.8333, 0.1264], ["N", 1.0, 0.3333, 0.1264], ["Ga", 0.1667, 0.6667, 0.1688], ["Ga", 0.3333, 1.0, 0.1688], ["Ga", 0.1667, 0.1667, 0.1688], ["Ga", 0.3333, 0.5, 0.1688], ["Ga", 0.5, 0.8333, 0.1688], ["Ga", 0.5, 0.3333, 0.1688], ["Ga", 0.6667, 0.6667, 0.1688], ["Ga", 0.8333, 1.0, 0.1688], ["Ga", 0.6667, 0.1667, 0.1688], ["Ga", 0.8333, 0.5, 0.1688], ["Ga", 0.0, 0.8333, 0.1688], ["Ga", 1.0, 0.3333, 0.1688], ["N", 0.0, 0.5, 0.1826], ["N", 0.1667, 0.8333, 0.1826], ["N", 0.0, 0.0, 0.1826], ["N", 0.1667, 0.3333, 0.1826], ["N", 0.3333, 0.6667, 0.1826], ["N", 0.3333, 0.1667, 0.1826], ["N", 0.5, 0.5, 0.1826], ["N", 0.6667, 0.8333, 0.1826], ["N", 0.5, 0.0, 0.1826], ["N", 0.6667, 0.3333, 0.1826], ["N", 0.8333, 0.6667, 0.1826], ["N", 0.8333, 0.1667, 0.1826], ["Ga", 0.0, 0.5, 0.225], ["Ga", 0.1667, 0.8333, 0.225], ["Ga", 0.0, 0.0, 0.225], ["Ga", 0.1667, 0.3333, 0.225], ["Ga", 0.3333, 0.6667, 0.225], ["Ga", 0.3333, 0.1667, 0.225], ["Ga", 0.5, 0.5, 0.225], ["Ga", 0.6667, 0.8333, 0.225], ["Ga", 0.5, 0.0, 0.225], ["Ga", 0.6667, 0.3333, 0.225], ["Ga", 0.8333, 0.6667, 0.225], ["Ga", 0.8333, 0.1667, 0.225], ["N", 0.1667, 0.6667, 0.2389], ["N", 0.3333, 1.0, 0.2389], ["N", 0.1667, 0.1667, 0.2389], ["N", 0.3333, 0.5, 0.2389], ["N", 0.5, 0.8333, 0.2389], ["N", 0.5, 0.3333, 0.2389], ["N", 0.6667, 0.6667, 0.2389], ["N", 0.8333, 1.0, 0.2389], ["N", 0.6667, 0.1667, 0.2389], ["N", 0.8333, 0.5, 0.2389], ["N", 0.0, 0.8333, 0.2389], ["N", 1.0, 0.3333, 0.2389], ["H", 0.3333, 1.0, 0.261], ["H", 0.1667, 0.1667, 0.261], ["H", 0.3333, 0.5, 0.261], ["H", 0.5, 0.8333, 0.261], ["H", 0.6667, 0.6667, 0.261], ["H", 0.6667, 0.1667, 0.261], ["H", 0.8333, 0.5, 0.261], ["H", 0.0, 0.8333, 0.261], ["H", 1.0, 0.3333, 0.261], ["Ta", 0.1781, 0.9934, 0.8273], ["O", 0.847, 0.9584, 0.7505], ["O", 0.8382, 0.8424, 0.6996], ["Mg", 0.1682, 0.1763, 0.9386], ["O", 0.9812, 0.7806, 0.7478], ["O", 0.4764, 0.1238, 0.698], ["N", 0.8042, 0.133, 0.651], ["O", 0.4938, 0.0123, 0.6504], ["O", 0.314, 0.007, 0.8577], ["Ta", 0.1593, 0.4875, 0.6634], ["O", 0.8389, 0.4366, 0.8519], ["O", 0.0181, 0.333, 0.8606], ["Ta", 0.0391, 0.187, 0.837], ["Ta", 0.5014, 0.9539, 0.7783], ["Ta", 0.8595, 0.0084, 0.6729], ["Mg", 0.6595, 0.3325, 0.8856], ["O", 0.1532, 0.6544, 0.86], ["N", 0.3883, 0.0156, 0.7598], ["O", 0.1653, 0.4645, 0.7014], ["Mg", 0.2567, 0.2581, 0.7773], ["Mg", 0.2116, 0.7149, 0.8184], ["Ta", 0.6894, 0.8398, 0.728], ["Ta", 0.6708, 0.6701, 0.7907], ["O", 0.1951, 0.1999, 0.8565], ["N", 0.0253, 0.8658, 0.8529], ["O", 0.6817, 0.5075, 0.9144], ["Ta", 0.8372, 0.4789, 0.6708], ["O", 0.3829, 0.5364, 0.858], ["O", 0.86, 0.4974, 0.754], ["O", 0.6857, 0.3541, 0.9594], ["N", 0.8745, 0.0183, 0.8609], ["N", 0.9918, 0.3039, 0.7492], ["N", 0.3362, 0.6492, 0.6495], ["Mg", 0.669, 0.1591, 0.9384], ["N", 0.3746, 0.3767, 0.9095], ["O", 0.6624, 0.3379, 0.6493], ["N", 0.5021, 0.6719, 0.9102], ["Ta", 0.5084, 0.8269, 0.9334], ["O", 0.3933, 0.8039, 0.8011], ["Mg", 0.152, 0.2929, 0.7192], ["O", 0.7056, 0.1564, 0.7605], ["N", 0.657, 0.9951, 0.9099], ["O", 0.2057, 0.9884, 0.7013], ["O", 0.4986, 0.9936, 0.9585], ["O", 0.146, 0.5183, 0.908], ["O", 0.0041, 0.1205, 0.6975], ["O", 0.7171, 0.8386, 0.8095], ["Mg", 0.702, 0.5029, 0.8344], ["N", 0.7899, 0.3111, 0.6985], ["Ta", 0.0016, 0.4731, 0.8773], ["Mg", 0.3599, 0.3697, 0.8314], ["N", 0.6926, 0.9925, 0.6998], ["Mg", 0.5054, 0.3373, 0.9394], ["N", 0.7041, 0.674, 0.8622], ["Ta", 0.0284, 0.8673, 0.9344], ["N", 0.8344, 0.6684, 0.805], ["O", 0.6528, 0.1734, 0.8629], ["O", 0.5046, 0.5062, 0.6464], ["Ta", 0.5165, 0.5353, 0.8823], ["N", 0.4735, 0.3001, 0.751], ["O", 0.9662, 0.9586, 0.6468], ["O", 0.632, 0.4799, 0.7028], ["Ta", 0.8373, 0.508, 0.9357], ["Ta", 0.4805, 0.4555, 0.7307], ["N", 0.3405, 0.1681, 0.6485], ["O", 0.0898, 0.5826, 0.7888], ["Mg", 0.345, 0.0193, 0.9395], ["O", 0.343, 0.1765, 0.96], ["O", 0.846, 0.676, 0.9601], ["Ta", 0.3531, 0.1193, 0.732], ["Mg", 0.9735, 0.7962, 0.6688], ["Ta", 0.9922, 0.6875, 0.7803], ["Mg", 0.1509, 0.4497, 0.7748], ["Ta", 0.3214, 0.0153, 0.6672], ["O", 0.5309, 0.5091, 0.8077], ["N", 0.3453, 0.676, 0.957], ["O", 0.6792, 0.3491, 0.8078], ["O", 0.5281, 0.3775, 0.8616], ["O", 0.523, 0.6764, 0.7047], ["N", 0.1731, 0.0001, 0.9121], ["Ta", 0.6667, 0.1249, 0.6788], ["Mg", 0.3143, 0.647, 0.8827], ["O", 0.1685, 0.8527, 0.6481], ["O", 0.994, 0.5148, 0.9601], ["N", 0.1411, 0.8441, 0.8019], ["N", 0.1821, 0.3526, 0.9587], ["O", 0.1693, 0.8385, 0.9593], ["Ta", 0.3538, 0.4942, 0.9405], ["Mg", 0.3322, 0.1829, 0.8845], ["O", 0.1561, 0.3365, 0.6457], ["O", 0.3267, 0.1864, 0.8087], ["O", 0.565, 0.8625, 0.7527], ["N", 0.6645, 0.8222, 0.6491], ["Mg", 0.015, 0.9644, 0.7287], ["N", 0.8562, 0.3861, 0.9087], ["Ta", 0.7389, 0.2418, 0.8278], ["O", 0.8512, 0.8532, 0.9173], ["Mg", 0.494, 0.3489, 0.6707], ["O", 0.3119, 0.4322, 0.7527], ["O", 0.8348, 0.6312, 0.646], ["O", 0.1722, 0.3308, 0.8082], ["Mg", 0.4926, 0.021, 0.8834], ["O", 0.8342, 0.1983, 0.9603], ["O", 0.3551, 0.3431, 0.7011], ["Mg", 0.1689, 0.6696, 0.9386], ["Ta", 0.5117, 0.6659, 0.6645], ["Ta", 0.8371, 0.0091, 0.9019], ["O", 0.3545, 0.8337, 0.9053], ["O", 0.6474, 0.8278, 0.9599], ["Mg", 0.0015, 0.3327, 0.9385], ["O", 0.0312, 0.9992, 0.9621], ["N", 0.5075, 0.5101, 0.9613], ["O", 0.99, 0.1673, 0.9158], ["O", 0.0288, 0.0434, 0.8118], ["Mg", 0.5012, 0.2201, 0.7896], ["Mg", 0.8698, 0.119, 0.7729], ["Mg", 0.6838, 0.6825, 0.9398], ["O", 0.5753, 0.0861, 0.8098], ["Mg", 0.1575, 0.8351, 0.8804], ["O", 0.8752, 0.196, 0.8131], ["Mg", 0.8072, 0.6171, 0.7269], ["Ta", 0.8421, 0.834, 0.8429], ["N", 0.9908, 0.4869, 0.6489], ["Ta", 0.8363, 0.322, 0.7408], ["O", 0.5028, 0.1756, 0.9109], ["O", 0.9324, 0.6309, 0.6955], ["O", 0.185, 0.127, 0.7449], ["O", 0.0056, 0.6862, 0.9147], ["N", 0.6522, 0.6522, 0.7487]]}, "definitions": "The barrier for holes is the channel's valence edge less the insulator's, and that for electrons is the insulator's conduction edge less the channel's. By our own rule, the glass's valence edge passes over one filled level for every 20 anions, which in oxides usually puts it 0.2 to 0.7 eV under the highest, and with nitrogen can put it further. Its conduction edge passes over up to as many empty levels that are spread over fewer than ten atoms.", "run_times": ["r²SCAN and HSE06 on the channel's crystal (4 atoms): 11 s on 16 vCPUs (Intel Xeon).", "melt, quench and vibrations of the glass with PET-MAD, 6 runs (111 atoms): 2,278 to 2,385 s each on 4 vCPUs (AMD EPYC).", "r²SCAN relaxation of the glass in the DFT code, 6 runs (111 atoms): 126 to 722 s each on 16 vCPUs (AMD EPYC, Intel Xeon).", "levels of the glass in the DFT code, once with HSE06 and twice with dielectric-dependent PBE0, 6 runs (111 atoms): 217 to 468 s each on 16 vCPUs (AMD EPYC, Intel Xeon).", "melt and quench of the insulator on the channel with PET-MAD, 10 runs (297 atoms): 1,344 to 1,800 s each on 16 vCPUs (AMD EPYC, Intel Xeon).", "r²SCAN relaxation of the stack in the DFT code, 10 runs (387 atoms): 414 to 1,627 s each on 16 vCPUs (AMD EPYC, Intel Xeon)."]}